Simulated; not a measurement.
{"formula": "Ni6RhIr", "space_group": "P-6m2", "property": "plasma frequency and Fermi velocity", "method": {"name": "r²SCAN", "program": "The DFT code and BoltzTraP2 26.3.1", "known_error": "In our tests on 28 metals, its plasma frequencies missed the measured ones by 13% in the median and were mostly too high, most of all in the magnets Fe and FeSn, at 1.7 and 2.6 times the measured."}, "notes": ["BoltzTraP2 interpolated the bands from 444 irreducible k-points. The sums over the Fermi surface are at 300 K, without spin–orbit coupling. The plasma frequency is Drude's, unscreened. All electrons are taken to have one mean free path λ, which isn't calculated. Correlations that make electrons heavier are left out.", "These are the figures of the magnetic order that is given, and can change much with that order.", "The remaining notes are on the crystal's structure and ground state.", "The magnetic orders were compared without spin–orbit coupling, which is strong on Rh and Ir, and can change which is lowest.", "r²SCAN can give a metal moments that are too large, or that the real one lacks, and can choose the wrong order."], "structure": {"cell": {"a": 5.084, "c": 4.133}, "sites": [["Ni", "3j", 0.5022, 0.4978, 0], ["Ni", "3k", 0.8303, 0.1697, 0.5], ["Rh", "1a", 0, 0, 0], ["Ir", "1d", "1/3", "2/3", 0.5]], "relaxed_in": "r²SCAN", "starting_structure": "a calculated one from the Alexandria database"}, "values": {"plasma_frequency_eV": 5.01, "rms_fermi_velocity_1e5_m_per_s": 2.83, "resistivity_times_mean_free_path_1e-16_ohm_m2": 7.49, "lowest_plasma_frequency_eV": 4.84, "highest_plasma_frequency_eV": 5.09, "resistivity_times_mean_free_path_along_best_axis_1e-16_ohm_m2": 6.79, "resistivity_times_mean_free_path_along_worst_axis_1e-16_ohm_m2": 7.91, "spin_polarisation_of_current_percent": 32}, "ground_state": {"method": "r²SCAN", "program": "dft", "energy_above_hull_meV_per_atom": 35, "magnetic_order": "ferromagnetic"}, "notes_on_the_results": {"notes": ["The plasma frequency is 5.09 eV in the ab plane and 4.84 along c, with a root mean square of 5.01.", "The resistivity times λ is 7.91 × 10⁻¹⁶ Ω m² in the ab plane and 6.79 along c, with a harmonic mean of 7.49.", "The mean plasma frequency is 4.07 eV for the majority spin and 2.91 eV for the minority spin, which add in squares. In these sums the two spins have 0.14 and 1.25 states per eV and atom, with root-mean-square velocities of 7.27 and 1.73 × 10⁵ m/s. With one relaxation time, the current's spin polarisation is 32%, in favour of the majority spin."]}, "run_times": {"this_property": ["r²SCAN single point with band energies, 5 runs (8 atoms, 1,200 k-points, spin-polarised): from 36 s (bands at 189 k-points) to 81 s (bands at 444 k-points) on 16 vCPUs (Intel Xeon), summing to 4.4 min.", "BoltzTraP2, band interpolation and Boltzmann transport, 3 runs (8 atoms): from 28 s (20 bands, 72 irreducible k-points) to 36 s (21 bands, 444 irreducible k-points) on 4 vCPUs (AMD EPYC), summing to 96 s.", "Together these used 77 vCPU-minutes."]}}